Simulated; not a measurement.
{"formula": "CdMoTeO6", "space_group": "P-42_1m", "property": "relaxed structure and ground state", "method": {"name": "revPBE", "program": "dft", "in_general": "The crystal is relaxed with density functional theory in a plane-wave PAW code, using revPBE, a GGA functional, with spin. DFT starts from a learned potential's guess (PET-MAD or PET-OMat) where that lies near the starting structure, and from the starting structure too where the guess goes far. A few collinear magnetic orders are tried wherever a moment survives, and the relaxation keeps the starting symmetry unless such an order lowers it. All this is at 0 K, for perfectly ordered crystals, without zero-point energy, spin–orbit coupling, a Hubbard U or long-range dispersion forces."}, "caution": "Some of these results are doubtful; see the notes after them.", "values": {"volume_Å3_per_atom": 17.64, "density_g_per_cm3": 4.52, "formation_energy_eV_per_atom": -1.39, "band_gap_eV": 3.41, "least_direct_gap_eV": 3.43, "magnetic_order": "none"}, "structure": {"cell": {"a": 5.384, "c": 10.956}, "sites": [["Cd", "2a", 0, 0, 0], ["Mo", "2c", 0, 0.5, 0.2758], ["Te", "2c", 0, 0.5, 0.782], ["O", "4e", 0.181, 0.681, 0.3697], ["O", "4e", 0.2839, 0.7839, 0.8093], ["O", "4e", 0.311, 0.811, 0.1029]], "relaxed_in": "revPBE", "starting_structure": "a measured one from the Crystallography Open Database", "before_relaxation": {"space_group": "P-42_1m", "cell": {"a": 5.286, "c": 9.066}, "sites": [["Cd", "2a", 0, 0, 0], ["Mo", "2c", 0, 0.5, 0.314], ["Te", "2c", 0, 0.5, 0.7424], ["O", "4e", 0.1803, 0.6803, 0.4299], ["O", "4e", 0.2821, 0.7821, 0.7872], ["O", "4e", 0.309, 0.809, 0.1231]]}}, "measured": ["Measured at an unlisted temperature: a = 5.286 Å and c = 9.066 Å (Zhao et al., Journal of Materials Chemistry C, 2013; COD 7233205). The relaxed volume is 25.4% larger. In the measured cell, the relaxed fractional coordinates put the farthest atom 0.55 Å from its measured place. One Cd atom's 8 nearest O in the measured crystal lie at a mean of 2.46 Å, and in the relaxed one the same atoms lie at a mean of 2.55 Å. Either the calculation or the measurement may be at fault, since published coordinates are often much less sure than the cell."], "notes_on_the_results": {"notes": ["Relaxed CdMoTeO₆: space group P-42_1m, 18 atoms in the primitive cell, 17.64 Å³ per atom, 4.52 g/cm³", "Neighbours: Cd has 8 O (4 at 2.26 and 4 at 2.84 Å). Mo has 4 O (2 at 1.72 and 2 at 1.89 Å) [MoO₄ tetrahedron, angles 106 to 121°]. Te has 4 O (2 at 1.91 and 2 at 2.18 Å, the nearest two 98° apart). O1 has 1 Mo at 1.72 Å. O2 has 1 Mo at 1.89 Å, 1 Te at 2.18 Å (Mo–O–Te 143°) and 2 Cd at 2.84 Å. O3 has 1 Te at 1.91 Å and 2 Cd at 2.26 Å. The shortest Cd–Cd distance is 3.81 Å.", "The strongest bonds, judged by their lengths, form layers, and the shortest contact between those is O–O at 3.99 Å.", "DFT ends in this structure from a learned potential's guess, which lay near the starting structure.", "Formation energy: −1.390 eV per atom, from hcp Cd (space group P6_3/mmc), bcc Mo (space group Im-3m), trigonal Te (space group P3_121) and O₂ molecules.", "Magnetism: no moments survive from a start with parallel spins.", "Band gap (revPBE): 3.41 eV, indirect, from a point near k = (0.38, 0.21, 0.22) to R. The least direct gap is 3.43 eV, at R. Here k is in the reciprocal axes of the conventional cell."], "on_the_method": {"caveats": ["Its layers, chains or molecules are all but unbound in this functional, so its volume probably depends on where the relaxation stopped."]}}, "run_times": {"this_calculation": ["revPBE single point (18 atoms, 36 k-points, spin-polarised): 15 s on 4 vCPUs (AMD EPYC).", "revPBE relaxation, 2 runs (18 atoms, 36 k-points): 11 s (2 steps) and 33 s (14 steps) on 4 vCPUs (AMD EPYC).", "revPBE relaxation (18 atoms, 128 k-points, 2 steps): 7 s on 16 vCPUs (AMD EPYC).", "revPBE single point with band energies, 2 runs (18 atoms, 36 k-points): 19 s (bands at 28 k-points) and 23 s (bands at 43 k-points) on 4 vCPUs (AMD EPYC).", "Together these used 8.6 vCPU-minutes."]}}